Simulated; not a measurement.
{"formula": "Cu2CdSiS4", "space_group": "Pmn2_1", "property": "point defect", "of": {"defect": "Cu on Si's site"}, "method": {"name": "r²SCAN supercell at one k-point, searched from several starting structures in PBEsol, corrected for its size, and set against HSE06's band edges", "program": "VASP 6.6.1, with our DFT code for the band edges and the permittivity, and pydefect 0.10.1 for the correction", "known_error": "This sort of defect wasn't checked systematically, but donors' levels deeper than 0.1 eV were 0.4 eV from measured ones on average, and anion vacancies' 0.6 eV; formation energies were 0.5 eV off for Schottky and Frenkel pairs, nearly all in halides, and a like calculation of neutral oxygen vacancies was 0.8 eV off."}, "notes": ["Charges from +1 to −3 were calculated, in a supercell of 64 atoms whose images lie 11.8 Å apart. There, at one mean-value k-point, away from Γ, VASP relaxed 13 defect structures with PBEsol, and then, with r²SCAN, the best at each charge that the defect held. A relaxation stops, often at its first step in the second functional, once it is predicted to gain under 4 meV more in the first or 8 meV in the second, and that gain is counted. One that runs out of steps may have up to 50 meV left. The size correction (after Kumagai and Oba) uses a static permittivity of 8.5 to 9.7 by axis.", "Where Cu has a partly filled d or f shell, its levels are less sure, since r²SCAN misplaces such a shell.", "The remaining notes are on the crystal's structure and ground state.", "r²SCAN puts Cu's and Ag's filled d levels too high, so such a compound's gap is typically 0.6 to 1.1 eV too narrow, and can close."], "caution": "Some of these results are doubtful; see the notes after them.", "structure": {"cell": {"a": 7.611, "b": 6.44, "c": 6.239}, "sites": [["Cu", "4b", 0.2484, 0.1752, 0], ["Cd", "2a", 0, 0.3468, 0.4969], ["Si", "2a", 0, 0.6809, 0.9934], ["S", "2a", 0, 0.359, 0.9042], ["S", "2a", 0, 0.7086, 0.3361], ["S", "4b", 0.2238, 0.8405, 0.8653]], "relaxed_in": "r²SCAN", "starting_structure": "a calculated one from the Materials Project"}, "values": {"host_band_gap_eV": 2.33, "stable_charges": null, "transition_levels": [{"charges": "0/-1", "above_valence_band_eV": null, "below_conduction_band_eV": null}, {"charges": "-1/-2", "above_valence_band_eV": null, "below_conduction_band_eV": null}], "formation_energy_with_fermi_level_at_valence_band_top_eV": {"0": null, "-1": null, "-2": null, "-3": 6.27}, "formation_energy_with_fermi_level_in_mid_gap_eV": null, "growth_for_these_energies": {"favours_the_defect": "most", "chemical_potentials_from_elements_at_0_K_eV": {"Cu": 0.0, "Si": -1.18}, "in_equilibrium_with": ["solid CdS from the Materials Project", "solid Cu₃SiS₄ from Alexandria"]}, "opposite_growth": {"chemical_potentials_from_elements_at_0_K_eV": {"Cu": -0.06, "Si": -0.15}, "in_equilibrium_with": ["solid Cu₄Si from our own calculations", "solid SiS₂ from the Materials Project", "solid Cd₂SiS₄ from Alexandria"], "adds_to_formation_energy_eV": 1.09}, "unpaired_electrons": {"0": 1, "-1": 2, "-2": 1}}, "ground_state": {"method": "r²SCAN", "program": "our DFT code", "energy_above_hull_meV_per_atom": 0, "magnetic_order": "none"}, "notes_on_the_results": {"notes": ["Aligned by the mean electrostatic potential, HSE06's valence-band top lies 0.75 eV below r²SCAN's, and its conduction-band bottom 0.14 eV above r²SCAN's, whose gap is 1.44 eV with the supercell's settings. Unless it is said below, a deep level stays put while those edges move, so its depth changes by that edge's shift.", "It isn't clear whether one of its orbitals shifts with a band edge from r²SCAN to HSE06, which leaves its donor level (between 1.68 and 2.33 eV below the conduction-band bottom) and its acceptor level (between 0.27 and 1.02 eV above the valence-band top) unsettled.", "At a charge of −2, with one unpaired electron and 33% of the atoms' spin on one Cu, it has 4 S at 2.25 Å, where Si had 4 S at 2.14 Å. At a charge of −1, with two unpaired electrons, it has 4 S at 2.22 to 2.25 Å, where Si had 4 S at 2.14 Å. At a charge of 0, with one unpaired electron and 36% of the atoms' spin on one Cu and one S, it has 4 S at 2.21 to 2.25 Å, where Si had 4 S at 2.14 Å.", "At a charge of 0 the defect can capture an electron from the conduction-band bottom, which frees 1.32 eV. Its luminescence isn't settled, since its level (0/−1) turns on whether one of its orbitals moves with a band edge, which is in doubt, so these numbers are only for information. The atoms then move, by 0.7 amu^½ Å in mass-weighted distance, and give 0.07 eV to phonons, so the emission peaks at 1.25 eV. Of that relaxation, 0.05 eV is the correction for the cell's size, mostly for the ions' polarisation beyond it. The motion and its forces are only those within the cell. They relax too little within the cell for the phonons' energy to be told from noise, but by a classical estimate the band is 0.14 eV wide at half its height at 300 K. As it came, that energy is 32 meV, for a Huang–Rhys factor of 2.2, which is only for information. The two states' parabolas cross 5.7 eV up, which is the classical barrier to capture without light. Any error in HSE06's gap passes into these energies.", "This method gives each carrier all of its band edge's move from r²SCAN to HSE06, or none of it, though a carrier may really take a part. Carriers that several atoms near the defect share are given none, which may leave the calculated state too low at a charge of +1, 0, −1 and −2. Carriers in a wide orbital are given all of it, which raises the calculated state by 1.5 eV at a charge of +1, and may be too much. So the energy at a charge of +1, 0, −1 or −2 turns on that, and isn't settled. That leaves the list of stable charges, the formation energy in mid-gap and the levels (0/−1) and (−1/−2) unsettled.", "The closed shell at a charge of −3 didn't come out stable, but may be, since in r²SCAN the size correction and the valence-band top's move to HSE06's come to over two thirds of its level's height.", "These numbers aren't settled, and are only for information. The charges that came out stable are 0, −1 and −2. With the Fermi level at the valence-band top, the formation energy came out at 2.09 eV at a charge of +1, 1.25 eV at 0, 2.27 eV at −1 and 3.93 eV at −2. Counted from the valence-band top, the runs put the level (0/−1) at 1.01 eV and the level (−1/−2) at 1.66 eV. In mid-gap the formation energy came out at 1.10 eV.", "The size correction reaches 2.0 eV, so the energy at a charge of −3 is less sure. Each charge's spin was chosen in PBEsol, at a k-point that splits degenerate levels, so a higher one may be the true one. Only the nearest neighbours are listed, so longer bonds may be left out."]}, "run_times": {"this_property": ["Our DFT code, r²SCAN single point (16 atoms, 36 k-points): 34 s on 4 vCPUs (Intel Xeon).", "Our DFT code, HSE06 single point with band energies (16 atoms, 54 k-points, bands at 1 k-point): 2.4 min on 16 vCPUs (Intel Xeon).", "Our DFT code, r²SCAN single point with band energies (16 atoms, 64 k-points, bands at 4 k-points): 17 s on 4 vCPUs (AMD EPYC).", "Our DFT code, r²SCAN DFPT Γ-point phonons, permittivity and Born charges with their ground state (16 atoms, 72 k-points, 72-point k-mesh for the density and further k-points of its own for the field's response): 86 s on 16 vCPUs (AMD EPYC).", "pydefect, finite-size charge corrections, 22 runs: 2 to 3 s each on 4 vCPUs, summing to 59 s.", "Its runs, timed or not, include those on the perfect crystal, and any on an element, but not those behind its hull of competing phases."]}}